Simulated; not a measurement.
{"material": "amorphous SiO₂/largely crystalline HfO₂ with an oxide layer of 75% Ca and 25% Nb", "family": "dipole layers between amorphous silica and largely crystalline hafnia", "design": {"dopant": "Nb", "codopant": "Ca", "share": 75}, "added_cations_1e14_per_cm2": {"Ca": 5.44, "Nb": 1.81}, "method": "Learned potentials made this structure. NEP89 quenched the two films, and PET-MAD relaxed them, and then, with every mass set to 25 u, melted the middle of the stack at 5000 K, held it at 3200 K for 4.5 ps, cooled it to 1400 K in 9 ps and then to 100 K, and relaxed it. r²SCAN at 500 eV (PAW, Γ point, dipole correction) then relaxed it for up to 12 steps, towards 0.12 eV/Å. Atoms tagged 0 stayed where the potentials put them, and those tagged 2 moved as one body. The undoped stacks' and crystalline oxides' values were calculated beforehand in the DFT code, with the same PAW files. A threshold shift is the vacuum step of a blank, which is the same stack with a layer of HfO₂, less this stack's.", "check_against_measurements": "This method missed its check: for six elements, differences between mean shifts were 0.32 V off, where 0.25 was allowed and predicting no change gives 0.44. That supports a large change's direction, and not its size. The other quantities are unchecked. No measured shift was compared for Ca. No measured shift was compared for Nb.", "limits": "There is no silicon channel, gate metal or fixed charge, and the layer was put at the interface by hand. The potentials have no explicit long-range electrostatics. PET-MAD's energies favour large dipoles more than r²SCAN's do, so it probably exaggerates differences between layers. The slab's free faces can set its gap. The melt's height is fixed by an assumed volume for each oxide, which the added thickness mostly repeats.", "note": "This is one small glass. Its step scatters from glass to glass by 0.6 to 1.2 V, depending on the layer, so only the mean of many is a prediction. A state's shares are as the DFT code divides it among the atoms, and another division would give other shares.", "zero_of_the_shifts": "The blank only adds HfO₂ to HfO₂, which should shift nothing, yet its vacuum step lies 0.26 ± 0.05 V from that of the stack with no layer, for an unknown cause. So the zero of these shifts is unsure by about that much, and those from the blank were mostly more negative than the measured ones.", "threshold_shift_of_all_cells_V": {"mean": -0.777, "standard_error": 0.077, "cells": 128, "mean_from_the_stack_with_no_layer": -0.513}, "r2SCAN": {"vacuum_step_hafnia_less_silica_eV": -0.004, "slab_gap_eV": 3.802, "highest_filled_state_shares": {"Si": 0.04, "O": 0.94, "Hf": 0.0, "Ca": 0.02, "Nb": 0.0}, "lowest_empty_state_shares": {"Si": 0.02, "O": 0.36, "Hf": 0.02, "Ca": 0.03, "Nb": 0.58}, "threshold_shift_V": -2.017, "largest_force_left_eV_per_angstrom": 1.255, "dopants": {"Ca": {"effective_coordination_number": 4.88, "oxygen_bond_angstrom": 2.348, "share_of_its_oxygens_on_Si": 0.72, "share_of_its_oxygens_on_Hf": 0.24}, "Nb": {"effective_coordination_number": 4.55, "oxygen_bond_angstrom": 1.926, "share_of_its_oxygens_on_Si": 0.6, "share_of_its_oxygens_on_Hf": 0.3}}, "Si_O_Si_bridges": 40, "oxygens_on_one_Si": 16, "O_O_bonds": 0}, "structure_from_the_learned_potentials": {"cell_angstrom": [10.5, 10.5, 29.0], "elements": "Si O O Si O O Si O O O O O O O O O O O Si Si O Si O O O O Si Si O O Si O O Si Si O Si O Si Si O O O O Si Si O O O O O O O Si Si O O O Si Si Si O O Si O O O Si O O O Si O Hf Hf O Hf O O O Hf O O Hf O O O O O O Hf Hf Hf O O O O Hf O Hf Hf O O Hf Hf O O Hf O Hf Hf O Hf O Hf O Hf O O O O O Hf O O Hf O O O Hf O O O O O O O O O O O Hf O Hf Ca O Ca O Ca Ca O O O Ca O Nb O Ca O O O Nb O", "tags": "1101100101110010011011110110010001000101000001111001001000110110100010101112221221122122211212112222111212211222211211112211221211212112212211121111111111111111111", "positions_angstrom": [[0.703, 5.158, 12.217], [2.094, 7.705, 9.685], [6.627, 9.704, 5.542], [9.855, 0.385, 10.596], [4.635, 4.209, 11.865], [6.718, 4.893, 7.736], [4.509, 2.993, 8.449], [5.94, 2.81, 9.189], [7.6, 8.615, 7.834], [9.492, 9.4, 14.342], [0.514, 6.712, 12.132], [4.373, 6.241, 9.981], [5.556, 5.339, 5.399], [1.045, 4.351, 6.06], [4.396, 9.851, 9.991], [8.348, 3.036, 8.399], [1.243, 9.675, 5.673], [6.792, 4.888, 10.282], [7.349, 2.157, 14.328], [0.204, 8.68, 6.449], [4.168, 7.135, 16.235], [6.666, 6.924, 13.379], [0.798, 0.902, 13.81], [9.635, 7.901, 9.904], [4.457, 6.346, 7.518], [9.29, 0.122, 12.112], [3.611, 4.206, 13.149], [7.862, 9.688, 6.619], [9.864, 2.401, 6.362], [10.091, 1.918, 10.31], [4.021, 10.445, 8.559], [7.293, 3.114, 5.951], [2.915, 6.08, 5.426], [0.876, 2.938, 10.077], [3.371, 5.82, 8.581], [4.822, 3.277, 6.87], [7.117, 3.914, 8.98], [8.729, 10.347, 9.564], [1.555, 5.878, 6.315], [5.373, 5.377, 11.025], [3.652, 4.265, 8.999], [3.831, 10.454, 5.438], [1.917, 5.953, 7.896], [3.85, 1.557, 8.648], [6.113, 4.17, 6.397], [9.795, 0.334, 13.716], [5.747, 6.502, 12.119], [6.445, 1.608, 13.082], [5.016, 4.686, 16.732], [1.891, 1.73, 6.291], [5.171, 9.845, 7.577], [0.399, 4.333, 10.814], [8.015, 0.734, 7.108], [0.844, 2.901, 6.796], [4.832, 5.831, 15.591], [9.223, 9.119, 5.941], [2.683, 10.059, 7.723], [0.941, 3.118, 8.409], [0.738, 8.453, 9.556], [8.325, 8.775, 9.392], [2.395, 0.167, 6.236], [8.837, 1.478, 14.423], [7.156, 8.48, 10.435], [8.362, 2.306, 6.928], [8.155, 6.29, 13.29], [4.749, 7.971, 5.52], [0.517, 7.113, 6.058], [4.431, 6.442, 5.904], [0.689, 9.893, 10.494], [0.293, 8.938, 8.056], [2.119, 2.245, 10.762], [5.069, 9.499, 5.978], [2.369, 7.456, 19.717], [6.532, 2.052, 19.466], [9.088, 0.294, 18.348], [3.724, 9.106, 21.782], [4.842, 7.358, 22.071], [6.206, 0.355, 23.543], [2.907, 5.643, 18.087], [3.723, 5.612, 21.782], [4.839, 0.357, 22.068], [10.464, 5.596, 18.104], [5.114, 0.321, 19.924], [7.505, 9.1, 23.171], [3.724, 2.109, 21.78], [10.363, 7.371, 19.928], [8.974, 5.604, 21.782], [6.251, 2.101, 21.584], [8.649, 0.351, 23.593], [7.646, 3.798, 19.781], [9.194, 7.232, 18.189], [2.256, 9.105, 23.175], [1.386, 5.642, 19.503], [3.4, 3.859, 23.594], [4.272, 0.001, 13.209], [2.385, 3.811, 19.735], [8.649, 3.849, 23.592], [4.839, 3.86, 22.068], [8.654, 7.353, 23.599], [7.502, 2.1, 23.169], [3.847, 0.402, 18.109], [7.706, 7.372, 19.634], [2.531, 2.304, 17.659], [2.254, 2.107, 23.17], [3.743, 7.59, 18.12], [0.958, 3.857, 23.544], [8.976, 9.1, 21.782], [1.228, 9.139, 19.443], [5.118, 4.062, 19.804], [10.093, 7.352, 22.074], [10.089, 3.852, 22.069], [1.005, 9.096, 21.591], [7.504, 5.602, 23.171], [10.344, 0.348, 19.944], [6.488, 9.084, 19.401], [3.406, 7.359, 23.601], [1.256, 2.132, 19.416], [3.826, 0.624, 15.98], [2.565, 9.192, 17.845], [5.082, 2.089, 18.093], [6.252, 9.099, 21.587], [6.212, 7.353, 23.545], [3.85, 3.805, 18.194], [2.39, 0.447, 19.589], [6.208, 3.856, 23.543], [2.254, 5.608, 23.174], [5.11, 9.229, 17.947], [1.001, 2.101, 21.586], [6.344, 1.564, 15.493], [9.11, 3.808, 18.226], [6.252, 5.602, 21.586], [10.449, 1.877, 17.828], [1.002, 5.601, 21.589], [10.33, 3.721, 19.879], [10.315, 9.078, 17.979], [3.4, 0.358, 23.593], [8.973, 2.1, 21.779], [7.644, 0.273, 19.752], [0.962, 7.352, 23.55], [0.958, 0.357, 23.544], [7.881, 5.496, 17.95], [6.636, 5.573, 19.541], [5.161, 7.208, 19.67], [10.09, 0.351, 22.069], [2.34, 0.516, 12.012], [9.676, 3.926, 16.16], [7.765, 8.603, 15.49], [2.163, 4.613, 12.671], [6.113, 10.118, 11.884], [9.35, 8.01, 12.409], [7.542, 3.772, 14.46], [9.036, 6.674, 15.907], [7.97, 2.044, 17.974], [0.882, 2.297, 15.741], [4.033, 5.223, 14.318], [8.961, 5.078, 14.833], [6.212, 6.421, 14.883], [5.457, 8.018, 9.148], [3.59, 2.719, 13.861], [6.807, 8.529, 13.404], [7.856, 9.132, 17.73], [4.676, 1.253, 14.493], [10.275, 4.646, 13.554]]}, "structure_after_r2SCAN": {"cell_angstrom": [10.5, 10.5, 29.0], "elements": "Si O O Si O O Si O O O O O O O O O O O Si Si O Si O O O O Si Si O O Si O O Si Si O Si O Si Si O O O O Si Si O O O O O O O Si Si O O O Si Si Si O O Si O O O Si O O O Si O Hf Hf O Hf O O O Hf O O Hf O O O O O O Hf Hf Hf O O O O Hf O Hf Hf O O Hf Hf O O Hf O Hf Hf O Hf O Hf O Hf O O O O O Hf O O Hf O O O Hf O O O O O O O O O O O Hf O Hf Ca O Ca O Ca Ca O O O Ca O Nb O Ca O O O Nb O", "tags": "1101100101110010011011110110010001000101000001111001001000110110100010101112221221122122211212112222111212211222211211112211221211212112212211121111111111111111111", "positions_angstrom": [[0.94, 5.072, 12.217], [2.195, 7.662, 9.591], [6.627, 9.704, 5.542], [9.96, 0.266, 10.588], [4.613, 4.204, 11.735], [6.718, 4.893, 7.736], [4.509, 2.993, 8.449], [5.941, 2.808, 9.183], [7.6, 8.615, 7.834], [9.517, 9.741, 14.6], [0.941, 6.649, 12.215], [4.395, 6.239, 9.96], [5.556, 5.339, 5.399], [1.045, 4.351, 6.06], [4.353, 9.83, 9.976], [8.348, 3.036, 8.399], [1.243, 9.675, 5.673], [6.816, 4.889, 10.269], [7.634, 2.086, 14.054], [0.204, 8.68, 6.449], [4.503, 7.035, 15.411], [7.06, 6.84, 13.051], [1.044, 0.7, 13.443], [9.727, 7.751, 9.845], [4.457, 6.346, 7.518], [9.369, -0.081, 12.084], [3.796, 3.98, 13.109], [7.862, 9.688, 6.619], [9.864, 2.401, 6.362], [10.188, 1.819, 10.324], [4.021, 10.445, 8.559], [7.293, 3.114, 5.951], [2.915, 6.08, 5.426], [1.005, 2.828, 10.048], [3.371, 5.82, 8.581], [4.822, 3.277, 6.87], [7.117, 3.914, 8.98], [8.739, 10.206, 9.65], [1.555, 5.878, 6.315], [5.401, 5.405, 10.984], [3.652, 4.265, 8.999], [3.831, 10.454, 5.438], [1.917, 5.953, 7.896], [3.85, 1.557, 8.648], [6.113, 4.17, 6.397], [9.985, 0.377, 13.601], [5.766, 6.498, 12.111], [6.69, 1.757, 12.751], [5.773, 5.199, 16.808], [1.891, 1.73, 6.291], [5.171, 9.845, 7.577], [0.821, 4.28, 10.777], [8.015, 0.734, 7.108], [0.844, 2.901, 6.796], [5.398, 5.734, 15.276], [9.223, 9.119, 5.941], [2.683, 10.059, 7.723], [0.941, 3.118, 8.409], [0.79, 8.347, 9.516], [8.397, 8.605, 9.379], [2.395, 0.167, 6.236], [9.193, 1.731, 13.936], [7.178, 8.265, 10.328], [8.362, 2.306, 6.928], [8.409, 6.021, 12.721], [4.749, 7.971, 5.52], [0.517, 7.113, 6.058], [4.431, 6.442, 5.904], [0.777, 9.784, 10.437], [0.293, 8.938, 8.056], [2.225, 2.046, 10.658], [5.069, 9.499, 5.978], [2.831, 7.249, 18.934], [7.016, 1.913, 18.662], [9.601, 0.147, 17.487], [4.194, 8.954, 20.98], [5.311, 7.206, 21.269], [6.676, 0.203, 22.741], [3.226, 5.441, 17.232], [4.192, 5.459, 20.98], [5.309, 0.204, 21.266], [10.902, 5.492, 17.317], [5.596, 0.149, 19.102], [7.974, 8.948, 22.37], [4.194, 1.957, 20.978], [10.819, 7.252, 19.129], [9.444, 5.452, 20.981], [6.72, 1.949, 20.783], [9.118, 0.198, 22.792], [8.077, 3.711, 18.906], [9.662, 7.146, 17.345], [2.726, 8.953, 22.374], [1.777, 5.492, 18.716], [3.87, 3.706, 22.793], [4.783, -0.206, 12.707], [2.861, 3.655, 19.021], [9.118, 3.697, 22.79], [5.308, 3.707, 21.266], [9.123, 7.2, 22.798], [7.971, 1.948, 22.367], [4.32, 0.249, 17.431], [8.134, 7.117, 18.755], [3.036, 2.135, 16.943], [2.723, 1.955, 22.369], [4.227, 7.362, 17.404], [1.427, 3.705, 22.742], [9.445, 8.948, 20.98], [1.707, 8.969, 18.674], [5.57, 3.841, 19.093], [10.562, 7.2, 21.272], [10.558, 3.7, 21.267], [1.474, 8.943, 20.789], [7.974, 5.449, 22.37], [10.817, 0.215, 19.123], [6.998, 8.912, 18.665], [3.875, 7.207, 22.8], [1.713, 1.957, 18.643], [4.288, 0.256, 15.346], [3.14, 9.015, 17.174], [5.554, 1.999, 17.281], [6.722, 8.946, 20.785], [6.682, 7.2, 22.743], [4.256, 3.678, 17.572], [2.856, 0.3, 18.858], [6.677, 3.703, 22.741], [2.723, 5.455, 22.372], [5.718, 9.028, 17.083], [1.47, 1.948, 20.785], [6.818, 1.003, 14.957], [9.589, 3.65, 17.463], [6.721, 5.45, 20.784], [10.934, 1.786, 17.037], [1.471, 5.449, 20.787], [10.827, 3.603, 19.095], [10.864, 8.932, 17.176], [3.869, 0.206, 22.791], [9.443, 1.948, 20.977], [8.126, 0.152, 18.929], [1.432, 7.2, 22.748], [1.428, 0.205, 22.742], [8.378, 5.328, 16.944], [7.022, 5.417, 18.56], [5.599, 7.133, 18.977], [10.559, 0.199, 21.267], [2.666, 0.193, 11.655], [10.146, 3.84, 15.495], [7.238, 9.178, 15.263], [2.29, 4.516, 13.072], [6.802, 10.078, 11.637], [9.848, 7.865, 13.092], [7.525, 3.628, 14.505], [9.526, 6.755, 15.098], [8.443, 1.9, 17.161], [1.412, 2.437, 14.971], [4.707, 4.482, 14.448], [9.002, 5.004, 14.511], [6.809, 6.223, 14.602], [5.43, 8.015, 9.12], [3.67, 2.366, 13.433], [7.322, 8.417, 13.159], [8.387, 8.955, 17.097], [5.054, 1.078, 13.929], [10.244, 4.442, 13.156]]}, "run_times": ["melt and quench of 2 cells with the learned potential PET-MAD, 64 runs (163 atoms): 3,437 to 7,328 s each on 4 vCPUs (AMD EPYC).", "r²SCAN relaxation, 128 runs (163 atoms): 124 to 927 s each on 16 vCPUs (AMD EPYC, Intel Xeon).", "HSE06 single point, 4 runs (163 atoms): 582 to 1,084 s each on 16 vCPUs (AMD EPYC, Intel Xeon)."]}